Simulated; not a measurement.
{"formula": "C12H10ClF3O3", "space_group": "P-1", "property": "effective masses", "method": {"name": "r²SCAN+rVV10 without spin–orbit coupling or phonons, as the bare bands' conductivity masses, averaged over each edge's carriers at 300 K", "program": "The DFT code and BoltzTraP2 26.3.1"}, "notes": ["A carrier's mass is the harmonic mean over directions.", "The distance to the next band is the least at one k-point, among the states within 0.1 eV of the edge.", "A density-of-states mass gives the effective density of states at 300 K, and can lie under the conductivity mass where a band isn't parabolic.", "Values are capped at 50 mₑ. A heavier mass is only rough, and the interpolation's noise can make it far too light.", "Coordinates of k are in the reciprocal axes of the conventional cell.", "The remaining notes are on the crystal's structure and ground state.", "In a crystal of molecules, the gap in r²SCAN+rVV10 was typically 35 to 45% narrower than by G₀W₀ in our tests."], "values": {"electron_mass_mₑ": 24, "electron_masses_by_direction_mₑ": {"at 3° from b": 9.3, "at 17° from c": "over 50", "at 4° from the normal to the bc plane": "over 50"}, "electron_density_of_states_mass_mₑ": 14, "effective_density_of_conduction_states_at_300_K_per_cm3": 1.3e+21, "conduction_bottom_at": "zone-boundary point k = (0.5, 0.5, 0.5)", "distance_to_the_next_conduction_band_eV": 0.19, "hole_mass_mₑ": 30, "hole_masses_by_direction_mₑ": {"at 2° from a": 11, "at 10° from b": "over 50", "normal to the ab plane": "over 50"}, "hole_density_of_states_mass_mₑ": 15, "effective_density_of_valence_states_at_300_K_per_cm3": 1.5e+21, "valence_top_at": "near k = (0.54, −0.29, 0.22)", "distance_to_the_next_valence_band_eV": 0.03}, "structure": {"cell": {"a": 8.101, "b": 8.63, "c": 9.579, "alpha": 76.29, "beta": 67.58, "gamma": 81.46}, "sites": [["C", "2i", 0.1034, 0.189, 0.0782], ["C", "2i", 0.146, 0.3354, 0.2546], ["C", "2i", 0.1512, 0.1971, 0.2127], ["C", "2i", 0.1627, 0.2531, 0.5198], ["C", "2i", 0.1848, 0.3646, 0.3819], ["C", "2i", 0.1958, 0.2931, 0.6375], ["C", "2i", 0.2382, 0.5156, 0.3695], ["C", "2i", 0.2527, 0.4426, 0.6232], ["C", "2i", 0.2733, 0.5561, 0.4881], ["C", "2i", 0.3527, 0.7513, 0.5842], ["C", "2i", 0.394, 0.7713, 0.9879], ["C", "2i", 0.4094, 0.6453, 0.1198], ["H", "2i", 0.11, 0.4406, 0.1813], ["H", "2i", 0.1139, 0.138, 0.5358], ["H", "2i", 0.177, 0.2064, 0.7435], ["H", "2i", 0.2308, 0.7424, 0.6866], ["H", "2i", 0.2823, 0.4686, 0.716], ["H", "2i", 0.2554, 0.8111, 1.0045], ["H", "2i", 0.4665, 0.8728, -0.0226], ["H", "2i", 0.3877, 0.8751, 0.5422], ["H", "2i", 0.4613, 0.6768, 0.6123], ["H", "2i", 0.4577, 0.7236, 0.8827], ["O", "2i", 0.2482, 0.6315, 0.2393], ["O", "2i", 0.324, 0.7057, 0.4616], ["O", "2i", 0.4578, 0.4357, 0.8747], ["Cl", "2i", 0.2192, 0.0109, 0.2945], ["F", "2i", 0.0426, 0.3306, 0.0159], ["F", "2i", 0.0257, 0.9141, 0.8802], ["F", "2i", 0.2444, 0.1357, 0.9656]], "relaxed_in": "r²SCAN+rVV10", "starting_structure": "a measured one from the Crystallography Open Database"}, "ground_state": {"method": "r²SCAN+rVV10", "program": "dft", "energy_above_hull_meV_per_atom": 296, "magnetic_order": "none"}, "notes_on_the_results": {"notes": ["Electrons, whose edge lies at the zone-boundary point k = (0.5, 0.5, 0.5): 9.35 mₑ at 3° from b, 72 at 17° from c and 280 at 4° from the normal to the bc plane, with a harmonic mean of 24.1. Their density-of-states mass, with all bands and valleys, is 13.6 mₑ. At the edge's own wavevector, the next band lies 0.30 eV higher. Among the states within 0.1 eV of the edge, that vertical distance falls to about 0.19 eV.", "The valence band comes within 0.02 eV of its top at the zone-boundary point k = (0.5, 0.5, 0.5) too.", "Holes, whose edge lies at a point near k = (0.54, −0.29, 0.22): 11.4 mₑ at 2° from a, 82 at 10° from b and 1600 normal to the ab plane, with a harmonic mean of 29.7. Their band comes within 0.02 eV of that edge at the zone-boundary point k = (0.5, 0.5, 0.5), where the gap counts as direct. Their density-of-states mass, with all bands and valleys, is 15.1 mₑ. At the edge's own wavevector, the next band lies 0.15 eV lower. Among the states within 0.1 eV of the edge, that vertical distance falls to about 0.03 eV.", "The remaining notes are on the crystal's structure and ground state.", "Its volume ends 10% smaller than in the measured structure from which it began. The calculation leaves out thermal and zero-point expansion."], "on_the_method": {"known_error": "We have no test on crystals of molecules or on bands as narrow as its electrons' and holes', whose masses depend strongly on the functional, and whose real carriers often hop as small polarons."}}, "run_times": {"this_property": ["r²SCAN+rVV10 single point with band energies, 5 runs (58 atoms, 18 k-points): from 8 s (bands at 1 k-point) to 58 s (bands at 320 k-points) on 16 vCPUs (AMD EPYC), summing to 3.1 min.", "BoltzTraP2, band interpolation and Boltzmann transport (58 atoms, 5 bands, 231 irreducible k-points): 3 s on 4 vCPUs (AMD EPYC).", "Together these used 49 vCPU-minutes."]}}